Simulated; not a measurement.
{"formula": "SmYbS3", "space_group": "Cmcm", "property": "refractive index and optical absorption", "method": {"name": "r²SCAN by independent particles, moved to HSE06's gap, without excitons, local fields, phonons or spin–orbit coupling", "program": "our DFT code", "known_error": "In our test on PbTe, whose gap spin–orbit coupling nearly closes, this method falsely made it a solar cell of 28% efficiency."}, "notes": ["Spin–orbit coupling, which is left out, splits a partly filled f shell, and may change the gap and this spectrum markedly.", "Spin–orbit coupling, which is left out, may lower the onsets.", "The onsets share the error of HSE06's gap. We have no test on such magnets, and in our tests on 44 magnetic insulators of 3d metals HSE06 missed the measured gap by 0.7 eV on average.", "The remaining notes are on the crystal's structure and ground state.", "Sm is calculated as trivalent, with its 4f electrons held in the core, so their moment and levels are left out. Its PAW file is pslibrary's, regenerated with an added f projector that was set by agreement with VASP.", "r²SCAN binds trivalent Yb too weakly, by about 0.6 eV for each Yb atom beyond its usual error, and divalent YbCl₂ by 0.4, in our tests against measurement. It also puts Yb's filled 4f levels too high, which narrows the gap of a compound of divalent Yb or closes it.", "Beside the open 4f shell of trivalent Ce, Eu or Yb, the gap in r²SCAN usually opens at the 4f levels, and was 4 to 8 times too narrow in our tests on five oxides.", "The ground state's values with spin–orbit coupling are our DFT code's without it, plus the changes that VASP finds in r²SCAN, since our DFT code can't add it with our PAW files that hold 4f electrons in the core.", "r²SCAN can choose the wrong magnetic order, or give one to a crystal that really has none."], "caution": "Some of these results are doubtful; see the notes after them.", "structure": {"cell": {"a": 3.853, "b": 12.553, "c": 9.454}, "sites": [["Sm", "4c", 0, 0.252, 0.25], ["Yb", "4a", 0, 0, 0], ["S", "4c", 0, 0.9099, 0.25], ["S", "8f", 0, 0.3558, 0.5675]], "relaxed_in": "r²SCAN", "starting_structure": "a guess, made by putting other elements into another crystal's structure, and relaxing or resizing it with learned potentials"}, "values": {"refractive_index_at_long_wavelengths": 2.88, "electronic_permittivity": 8.3, "refractive_index_at_589_nm": 2.24, "refractive_index_at_589_nm_by_polarisation": {"along a": 1.82, "along b": 3.06, "along c": 2.02}, "birefringence_at_long_wavelengths": 0.135, "birefringence_at_589_nm": 1.167, "abbe_number": null, "onset_of_direct_absorption_at_1_per_μm_eV": 1.76, "onset_above_band_gap_eV": 0.14, "onset_of_direct_absorption_at_10_per_μm_eV": 1.93, "direct_absorption_at_589_nm_per_μm": 66, "efficiency_of_an_ideal_solar_cell_0.5_μm_thick_by_direct_absorption_percent": 24.9}, "ground_state": {"method": "r²SCAN", "program": "our DFT code", "energy_above_hull_meV_per_atom": 26, "magnetic_order_without_the_4f_moments_of_Sm": "antiferromagnetic"}, "notes_on_the_results": {"notes": ["Spin–orbit coupling takes much of r²SCAN's gap, so this spectrum, which lacks it, may be far from the real one.", "Every transition is moved up by 1.56 eV, which makes the least direct gap 1.75 eV, as in HSE06. The band gap in HSE06 is 1.62 eV, and without phonons nothing is absorbed between the two.", "The transition across r²SCAN's least direct gap is forbidden or nearly so: its Kane energy 2|p|²/m is under 0.01 eV. No transition at that point up to 3.0 eV higher has a mean Kane energy of 1 eV.", "Some polarisation reaches 1 per μm at 1.75 eV, and at 1.88 eV all of them do, a spread of 0.13 eV. By axis, it is first reached at 1.85 eV along a, 1.88 eV along b and 1.75 eV along c.", "Up to 9 eV, the mean ε₂, smoothed by 0.1 eV, has peaks of 20 at 2.0 eV and 9.6 at 7.5 eV.", "Light of 589 nm lies above the direct gap, so the index there is the real part of a complex one, which we haven't tested and which can change fast with the wavelength. The mean index doesn't rise from 656 nm to 486, where it is 4.87 and 1.52, so it has no Abbe number.", "Sunlight (AM1.5G) offers 24.9 mA/cm² above the band gap of 1.62 eV, of which a film 500 nm thick on a mirror, with no reflection at its front, absorbs 20.6 by direct transitions. With only the radiative loss of a perfect absorber with that gap, a film's efficiency would be 24.9%. That is as uncertain as the absorption near the edge.", "The shift exceeds the gap that it corrects, so the strength of the absorption near the edge is uncertain. Where that absorption is strong, the index is uncertain too, even at long wavelengths. In a magnet one shift for all transitions is crude, and those within an ion's own shell, which colour many such crystals, are missing. The 4f electrons of Sm are held in the core, so every transition from or to them is missing, and the real crystal can absorb light below these onsets. r²SCAN misplaces the f levels of Yb, so the transitions from or to them are unreliable.", "The order of its spins splits polarisations that the given structure makes alike, so the spread of the onsets is unsure, and the birefringence may owe something to that order."]}, "run_times": {"this_property": ["Our DFT code, HSE06 single point with band energies (20 atoms, 20 k-points, bands at 9 k-points, spin-polarised): 61 min on 16 vCPUs (Intel Xeon).", "Our DFT code, r²SCAN single point with independent-particle optics, 2 runs (20 atoms, 320 k-points, spin-polarised): 5.9 min (1 k-point for the optics, 65 empty bands) and 72 min (125 empty bands, k·p interpolation between the k-points) on 16 vCPUs (AMD EPYC).", "Together these used 37 vCPU-hours."]}}